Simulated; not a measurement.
{"formula": "Mg2MoO4", "space_group": "P4_122", "property": "electric field gradients and quadrupole couplings", "method": {"name": "r²SCAN+U (U = 2.7 eV on Mo)", "program": "dft", "known_error": "In our tests on 74 crystals, none a known magnet or with a U, 83 quadrupole couplings lay typically 10% from the measured ones, but small ones can be far off, and in four salts with nearly degenerate d orbitals Fe's Mössbauer splittings were mostly 1.6 to 3 times too large."}, "notes": ["The gradients are for atoms at rest. Vzz is the tensor's principal value of largest size. A coupling is the size of eQVzz/h, for the isotope's tabulated quadrupole moment Q (Stone, IAEA, INDC(NDS)-0833, 2021). A site's number counts its element's sites in the structure's order.", "The gradients are those of the magnetic state, whose order, uneven filling of the orbitals or slight distortion can give a site a gradient or an asymmetry that the structure's symmetry forbids. Where it makes a site's atoms differ, the largest is given. An NQR line leaves out the hyperfine field of that order, which would split it.", "The remaining notes are on the crystal's structure and ground state.", "A non-collinear magnetic order, of which none was calculated, may be lower.", "The gap in r²SCAN+U may be too narrow, but a U on Mo or W can also open a gap in a crystal that is really a metal.", "r²SCAN+U can choose the wrong magnetic order, or give one to a crystal that really has none."], "caution": "Some of these results are doubtful; see the notes after them.", "structure": {"cell": {"a": 6.028, "c": 8.674}, "sites": [["Mg", "4a", 0, 0.2457, 0], ["Mg", "4c", 0.2454, 0.2454, 0.375], ["Mo", "4b", 0.5, 0.2465, 0], ["O", "8d", 0.0226, 0.2581, 0.7582], ["O", "8d", 0.2545, 0.4842, 0.9939]], "relaxed_in": "r²SCAN+U (U = 2.7 eV on Mo)", "starting_structure": "a calculated one from the Alexandria database"}, "values": {"sites": {"Mg1": {"Vzz_1e21_V_per_m2": -0.3, "asymmetry": 0.33, "Vzz_axis": "at 48° to its shortest bond (to O)", "isotope": "25Mg", "quadrupole_coupling_size_MHz": 1.42, "highest_NQR_line_MHz": 0.418}, "Mg2": {"Vzz_1e21_V_per_m2": -0.39, "asymmetry": 0.88, "Vzz_axis": "at 35° to its shortest bond (to O)", "isotope": "25Mg", "quadrupole_coupling_size_MHz": 1.88, "highest_NQR_line_MHz": 0.508}, "Mo": {"Vzz_1e21_V_per_m2": -9.66, "asymmetry": 0.21, "isotope": "95Mo", "quadrupole_coupling_size_MHz": 5.14, "highest_NQR_line_MHz": 1.53}, "O1": {"Vzz_1e21_V_per_m2": -2.71, "asymmetry": 0.86, "isotope": "17O", "quadrupole_coupling_size_MHz": 1.68, "highest_NQR_line_MHz": 0.455}, "O2": {"Vzz_1e21_V_per_m2": -1.87, "asymmetry": 0.58, "isotope": "17O", "quadrupole_coupling_size_MHz": 1.16, "highest_NQR_line_MHz": 0.328}}}, "ground_state": {"method": "r²SCAN+U", "program": "dft", "energy_above_hull_meV_per_atom": 30, "magnetic_order": "antiferromagnetic"}, "notes_on_the_results": {"notes": ["Where the asymmetry is near 1, Vzz's sign and axis say little.", "The remaining notes are on the crystal's structure and ground state.", "The electrons with a U may settle in several states, and this is the lowest that a search found in this cell.", "A U works against bonds between atoms of Mo or W, and favours moments in their place: in our tests with r²SCAN, it removed the pairs of MoO₂'s measured structure, and took the real La₂Mo₂O₇ from 9 to 67 meV per atom above the hull. Here such atoms have moments and lie near enough to bond, so those moments, the structure and any gap may be false, and the crystal may seem more stable than it is."]}, "run_times": {"this_property": ["r²SCAN+U single point with electric field gradients (56 atoms, 54 k-points, spin-polarised): 41 s on 16 vCPUs (AMD EPYC)."]}}